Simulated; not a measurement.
{"material": "amorphous Sn₆₈In₁₅Ge₁₂Si₅ oxide", "family": "amorphous oxide semiconductors", "design": {"base": "Sn", "second": "Si", "second_percent": 5, "third": "Ge", "third_percent": 12, "fourth": "In", "fourth_percent": 15}, "nominal_atomic_percent": {"Ge": 4.1, "In": 5.13, "O": 65.81, "Si": 1.71, "Sn": 23.25}, "method": "One cell of this glass, which learned potentials quenched from the melt and DFT then relaxed. One cell's values scatter about the glass's. Springs kept the hot anions from pairing. So fast a quench leaves more disorder than a real glass has, and the composition may really crystallise or unmix. VASP then calculated the cells in r²SCAN+rVV10 at one k-point, without spin. A cell counts as relaxed if no force is over 0.15 eV/Å. A learned potential proposes how the ions follow a strain or a field, and directions in which it slides are pinned. That can leave one cell's modulus a fifth too high. The moduli are Voigt's averages, an upper bound. Neighbours are counted within 1.32 times the cation's usual distance to its three nearest anions, and their means are over the cations. The mean bond length averages each kind of bond's median. The formation energy is from the elements' crystals and molecules, whose runs had their own cutoff and k-meshes, with no correction. The electrons' responses are plain r²SCAN's. ε∞ is from our DFT code, by perturbation theory on a 3×3×3 mesh, with the cells as VASP had relaxed them. The ions' part of κ is VASP's, with Born charges from a finite field at one k-point. The spectrum is VASP's, of independent electrons on a 3×3×3 mesh, with the empty bands raised by HSE06's shift. Tauc's line is fitted where α is 30,000 to 200,000 per cm, and no gap is given where it ends well below the cells' lowest transitions. The index is at 633 nm, from our DFT code's ε∞, with that spectrum's dispersion.", "check_against_measurements": {"summary": "Against measurements on dense films and bulk glasses of oxides and oxynitrides, this method's mean error, and its root-mean-square error in a change, were: density 1% low and 5% (45 cases); Young's modulus 18% low and 21% (29 cases); index 1% high and 3% (34 cases); dielectric constant κ 3% low and 37% (76 cases); Tauc gap 13% low and 23% (31 cases, and 1 with no value). Over amorphous materials of all sorts, they were 1% high and 2% for 50 bond lengths, and 1% high and 13% for 53 coordination numbers. No formation energy or thermal conductivity was compared. Those cases had ε∞ from VASP's finite field at one k-point, so the index and κ with our DFT code's ε∞ haven't been compared with measurements.", "properties": {"density": {"bar": "met", "least_change_taken_as_resolved": "12%"}, "Young's modulus": {"bar": "missed, with an error in a change of 21% (23% among films), against a bar of 11% and 64% for predicting no change", "least_change_taken_as_resolved": "26%"}, "refractive index": {"bar": "missed, with an error in a change of 4.1% among films, against a bar of 3.5% and 19% for predicting no change", "least_change_taken_as_resolved": "7%"}, "dielectric constant κ": {"bar": "missed, with an error in a change of 37% (45% among films), against a bar of 15% and 90% for predicting no change", "least_change_taken_as_resolved": "57%"}, "mean bond length": {"bar": "missed, with an error in a change of 2.7% among films, against a bar of 2% and 22% for predicting no change", "least_change_taken_as_resolved": "4%"}, "mean coordination number": {"bar": "missed, with an error in a change of 13% (15% among films), against a bar of 10% and 69% for predicting no change", "least_change_taken_as_resolved": "17%"}}}, "atoms_in_the_cell": {"Ge": 4, "In": 6, "O": 65, "Si": 1, "Sn": 23}, "density_g_per_cm3": 6.475, "youngs_modulus_gpa": 95.675, "mean_coordination": 5.824, "mean_bond_length_angstrom": 2.051, "formation_energy_ev_per_atom": -1.785, "static_dielectric_constant": 15.496, "refractive_index": 2.126, "tauc_gap_ev": 2.329, "bulk_modulus_gpa": 114.813, "shear_modulus_gpa": 35.146, "electronic_dielectric_constant": 4.273, "hse06_gap_between_levels_at_gamma_ev": 1.988, "failures": [], "structure_from_the_learned_potential": {"cubic_cell_side_angstrom": 10.715, "positions_angstrom": {"Ge": [[1.555, 7.32, 3.338], [5.784, 1.836, 4.35], [10.454, 9.503, 6.491], [3.403, 1.833, 8.477]], "In": [[4.48, 9.49, 9.519], [8.529, 7.51, 4.234], [9.771, 6.0, 9.548], [2.002, 0.073, 0.243], [9.341, 0.31, 9.379], [6.057, 4.581, 9.829]], "O": [[4.931, 9.569, 7.414], [0.381, 1.491, 2.919], [2.537, 10.17, 9.013], [5.376, 5.888, 2.813], [5.594, 8.605, 2.539], [6.661, 0.968, 5.642], [6.772, 2.84, 8.938], [9.187, 10.201, 1.052], [1.619, 9.061, 6.672], [6.07, 3.141, 0.898], [8.066, 5.531, 3.418], [0.955, 3.623, 1.154], [4.216, 2.469, 4.726], [2.662, 2.079, 10.092], [2.818, 0.04, 4.271], [1.627, 5.05, 9.858], [5.287, 5.776, 8.242], [9.349, 2.44, 5.063], [1.697, 2.909, 5.136], [2.074, 5.128, 6.954], [6.809, 3.212, 3.883], [8.171, 8.092, 2.205], [0.204, 6.915, 8.064], [0.202, 1.225, 10.618], [10.654, 0.325, 5.589], [3.891, 3.454, 7.774], [0.781, 8.816, 10.686], [4.696, 9.023, 5.005], [9.912, 6.248, 0.889], [6.136, 10.583, 0.791], [7.45, 10.151, 9.172], [0.153, 8.253, 2.894], [10.477, 9.664, 8.26], [3.126, 7.492, 8.73], [1.769, 6.713, 4.949], [8.39, 1.689, 10.699], [1.491, 5.93, 2.255], [3.634, 6.59, 0.691], [7.258, 4.055, 6.467], [3.596, 9.4, 0.752], [6.5, 7.294, 5.397], [4.043, 4.36, 10.194], [4.532, 5.481, 5.537], [7.603, 9.486, 4.339], [9.361, 1.716, 7.726], [6.034, 8.139, 10.142], [3.184, 8.0, 3.201], [8.748, 6.139, 5.934], [3.295, 1.119, 6.877], [3.155, 3.698, 2.712], [5.561, 0.514, 3.211], [6.832, 5.751, 0.667], [1.351, 2.342, 8.025], [3.006, 0.888, 1.88], [7.203, 7.969, 7.773], [4.823, 0.956, 9.3], [10.193, 8.074, 5.516], [7.918, 5.39, 8.667], [10.114, 4.19, 6.786], [8.516, 10.008, 6.559], [10.455, 4.981, 4.243], [8.759, 7.93, 9.981], [8.275, 0.888, 3.019], [9.803, 3.894, 9.596], [8.956, 3.516, 2.023]], "Si": [[7.416, 8.546, 9.309]], "Sn": [[3.981, 9.984, 2.675], [4.706, 7.042, 4.329], [3.348, 3.912, 5.868], [6.406, 1.497, 10.451], [3.295, 10.033, 6.143], [3.245, 5.483, 8.645], [5.426, 7.145, 1.154], [0.902, 3.09, 9.864], [6.853, 6.048, 7.009], [10.456, 4.846, 2.216], [6.905, 4.388, 2.215], [0.294, 6.065, 6.174], [0.219, 2.292, 6.411], [2.825, 4.786, 1.081], [1.412, 8.493, 8.753], [8.476, 3.459, 8.093], [8.606, 4.289, 4.938], [7.272, 9.957, 2.286], [8.599, 0.589, 4.996], [6.529, 9.331, 6.211], [9.633, 1.544, 1.603], [2.27, 1.989, 3.364], [9.883, 8.3, 1.087]]}}, "structure_relaxed_by_dft": {"cubic_cell_side_angstrom": 10.701, "positions_angstrom": {"Ge": [[1.535, 7.31, 3.35], [5.784, 1.831, 4.356], [10.446, 9.488, 6.49], [3.388, 1.828, 8.461]], "In": [[4.465, 9.468, 9.505], [8.552, 7.501, 4.203], [9.765, 5.983, 9.53], [1.996, 0.097, 0.258], [9.323, 0.311, 9.368], [6.045, 4.571, 9.795]], "O": [[4.927, 9.558, 7.404], [0.395, 1.453, 2.897], [2.518, 10.175, 9.014], [5.373, 5.863, 2.798], [5.573, 8.582, 2.551], [6.665, 0.961, 5.649], [6.755, 2.823, 8.91], [9.174, 10.19, 1.054], [1.626, 9.045, 6.671], [6.04, 3.126, 0.902], [8.054, 5.531, 3.393], [0.959, 3.616, 1.164], [4.217, 2.464, 4.727], [2.661, 2.086, 10.09], [2.812, 0.043, 4.256], [1.611, 5.057, 9.848], [5.274, 5.782, 8.214], [9.339, 2.443, 5.06], [1.693, 2.915, 5.127], [2.081, 5.127, 6.949], [6.811, 3.206, 3.872], [8.117, 8.073, 2.17], [0.212, 6.909, 8.059], [0.192, 1.23, 10.601], [10.66, 0.329, 5.584], [3.901, 3.447, 7.76], [0.777, 8.798, 10.696], [4.702, 9.02, 4.995], [9.886, 6.232, 0.885], [6.125, 10.558, 0.794], [7.431, 10.143, 9.145], [0.078, 8.186, 2.919], [10.466, 9.657, 8.261], [3.126, 7.496, 8.737], [1.758, 6.684, 4.953], [8.361, 1.687, 10.686], [1.484, 5.933, 2.246], [3.638, 6.599, 0.712], [7.242, 4.04, 6.449], [3.581, 9.389, 0.754], [6.499, 7.287, 5.375], [4.033, 4.368, 10.186], [4.533, 5.48, 5.505], [7.615, 9.466, 4.333], [9.352, 1.708, 7.71], [6.031, 8.121, 10.122], [3.157, 8.009, 3.216], [8.734, 6.12, 5.92], [3.268, 1.114, 6.854], [3.155, 3.714, 2.727], [5.564, 0.496, 3.222], [6.84, 5.733, 0.647], [1.358, 2.342, 8.021], [3.037, 0.918, 1.871], [7.201, 7.956, 7.753], [4.807, 0.947, 9.286], [10.183, 8.052, 5.526], [7.909, 5.382, 8.644], [10.118, 4.187, 6.8], [8.523, 9.994, 6.554], [10.433, 4.958, 4.234], [8.751, 7.92, 9.958], [8.269, 0.89, 3.022], [9.779, 3.876, 9.594], [8.939, 3.506, 2.008]], "Si": [[7.407, 8.534, 9.287]], "Sn": [[3.972, 9.975, 2.666], [4.719, 7.048, 4.301], [3.351, 3.914, 5.858], [6.383, 1.49, 10.431], [3.293, 10.016, 6.122], [3.239, 5.487, 8.635], [5.447, 7.132, 1.146], [0.901, 3.091, 9.857], [6.843, 6.038, 6.984], [10.438, 4.84, 2.213], [6.895, 4.378, 2.199], [0.29, 6.051, 6.178], [0.229, 2.293, 6.405], [2.825, 4.798, 1.091], [1.408, 8.49, 8.761], [8.462, 3.451, 8.077], [8.578, 4.281, 4.914], [7.251, 9.946, 2.298], [8.606, 0.591, 4.991], [6.534, 9.325, 6.206], [9.615, 1.54, 1.6], [2.273, 1.995, 3.357], [9.847, 8.285, 1.079]]}}, "run_times": ["r²SCAN response to a field in our DFT code, 4 runs (97 to 102 atoms): 29 to 42 s each on one H100."]}